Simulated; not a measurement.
{"formula": "Ag2W2O7", "space_group": "P-1", "property": "point defect", "of": {"defect": "Ta on W's site", "site": ["W", "2i", 0.2254, 0.7906, 0.046]}, "method": {"name": "DD-RSH-CAM supercell at one k-point, with the atoms held where r²SCAN left them after a search in PBEsol, and corrected for its size", "program": "VASP 6.6.1, with our DFT code for the band gap and the permittivities, and pydefect 0.10.1 for the correction", "known_error": "Four deep acceptors' levels were 0.4 to 1.2 eV deeper than measured."}, "notes": ["Where Ta has a partly filled d or f shell, its levels are less sure, since its structures and spins come from semilocal functionals, and a hybrid too can misplace such a shell.", "This Ta has no valence electron left to give once the defect's charge is −1, so at +1 the further holes are on the host's atoms. Only the nearest neighbours are listed, so longer bonds may be left out.", "The remaining notes are on the crystal's structure and ground state.", "r²SCAN puts Cu's and Ag's filled d levels too high, so such a compound's gap is typically 0.8 to 1.5 eV too narrow, and can close."], "caution": "Some of these results are doubtful; see the notes after them.", "structure": {"cell": {"a": 6.014, "b": 7.084, "c": 7.605, "alpha": 72.55, "beta": 85.53, "gamma": 76.52}, "sites": [["Ag", "2i", 0.2212, 0.2132, 0.2452], ["Ag", "2i", 0.2237, 0.835, 0.539], ["W", "2i", 0.2321, 0.2465, 0.7239], ["W", "2i", 0.2254, 0.7906, 0.046], ["O", "2i", 0.0733, 0.7865, 0.2954], ["O", "2i", 0.1075, 0.1426, 1.0018], ["O", "2i", 0.1654, 0.5052, 0.6983], ["O", "2i", 0.2771, 0.5361, 0.0686], ["O", "2i", 0.2987, 0.9016, 0.8046], ["O", "2i", 0.3424, 0.2271, 0.5051], ["O", "2i", 0.482, 0.816, 0.1536]], "relaxed_in": "r²SCAN", "starting_structure": "a measured one from the Crystallography Open Database"}, "values": {"host_band_gap_eV": 3.98, "stable_charges": [1, 0, -1], "further_charges_may_be_stable": true, "transition_levels": [{"charges": "+1/0", "above_valence_band_eV": 0.95, "below_conduction_band_eV": 3.03}, {"charges": "0/-1", "above_valence_band_eV": 1.06, "below_conduction_band_eV": 2.92}]}, "ground_state": {"method": "r²SCAN", "program": "our DFT code", "energy_above_hull_meV_per_atom": 0, "magnetic_order": "none"}, "notes_on_the_results": {"notes": ["Charges from +1 to −1 were calculated, in a supercell of 88 atoms whose images lie 10.1 Å apart. There, at one mean-value k-point, away from Γ, VASP relaxed ten defect structures with PBEsol, and then, with r²SCAN, the best at each charge that the defect held. A relaxation stops, often at its first step in the second functional, once it is predicted to gain under 4 meV more in the first or 8 meV in the second, and that gain is counted. One that runs out of steps may have up to 50 meV left. The size correction (after Kumagai and Oba) uses a static permittivity of 10 to 21 by axis. Of two sites it is on the one that is lowest at a charge of −1, by 0.04 eV in PBEsol. Its other charges were started only there, and on another site its levels may differ.", "VASP then ran DD-RSH-CAM on four of the defect's structures and on the perfect cell, with the atoms held. Those are the states that were stable in r²SCAN or might become so, with any other spin that lay lowest in PBEsol but that neither of the two could hold, and the hybrid hasn't tested any other charge. The valence-band top is the perfect cell's highest level, moved by r²SCAN's step from its k-point to the true top, and the gap of 4.0 eV is DD-RSH-CAM's by our DFT code. These values leave out spin–orbit coupling, which narrows the ground state's gap by 0.03 eV. DD-RSH-CAM's share of exact exchange falls from 100% at short range to 20% at long range, which is the inverse of the crystal's electronic permittivity, and is half way between at 0.3 Å. Where a band edge is made of d levels whose shell isn't full, DD-RSH-CAM's gap can be far too wide: by 1 to 3 eV in the monoxides from MnO to NiO (Liu et al., 2020, J. Phys.: Condens. Matter 32, 015502). In our tests it is 0.7 eV too wide in TiO₂, whose shell is empty, and in LiCoO₂, whose cobalt has no moment, it is 6.5 eV where HSE06 gives 4.2.", "As the Fermi level rises through the gap, the defect's charge goes from +1 to 0, then −1. (+1/0) lies 0.95 eV above the valence-band top and 3.03 eV below the conduction-band bottom. (0/−1) lies 1.06 eV above the valence-band top and 2.92 eV below the conduction-band bottom.", "Counting from the valence-band top, the study from r²SCAN's energies, in HSE06's gap of 2.9 eV, has (0/−1) at 0.68 eV. That puts (0/−1) 2.18 eV below HSE06's conduction-band bottom. That study's energy at a charge of 0 isn't plain r²SCAN's, whose self-interaction tends to spread a carrier. The trapped hole's energy is taken from its orbital, as calculated in the same structure without that carrier.", "At a charge of −1, it has 5 O at 1.76 to 2.11 Å, where W had 5 O at 1.71 to 2.04 Å. At a charge of 0, with one unpaired electron and 66% of the atoms' spin on one Ag and one O, it has 5 O at 1.81 to 2.10 Å, where W had 5 O at 1.71 to 2.04 Å. At a charge of +1, it has 6 O at 1.86 to 2.07 Å, where W had 5 O at 1.71 to 2.04 Å, and lies 0.4 Å off the site, and one O atom has moved 0.9 Å off its site, and two O have formed a bond of 1.51 Å.", "At a charge of 0, DD-RSH-CAM leaves a force of 1.2 eV/Å, net of any in the perfect cell, on an atom, so that state might gain up to some tenths of an eV by relaxing. With self-interaction taken out, the study in r²SCAN traps a hole 0.68 eV from the valence-band top, at a charge of 0. Methods can differ by half an eV or more on such a carrier, even on one structure.", "No starting structure put a second hole into the first one's distortion, so a state with two may lie lower than any here, which would deepen its level or add one.", "The charge 0 is stable by only 0.06 eV, which is within this method's error, so it may not be stable at all. In the study in r²SCAN, the last hole at a charge of +1 is bound hardly more deeply, if at all, than one that traps itself in the perfect crystal, which gains perhaps 0.21 eV with its self-interaction avoided. So it may belong or pass to the host, and that charge may not be stable.", "The remaining notes are on the crystal's structure and ground state.", "The crystal's relaxation moved far from the starting structure."]}, "run_times": {"this_property": ["Our DFT code, r²SCAN DFPT permittivity and Born charges with their ground state (22 atoms, 60 k-points, further k-points of its own for the field's response): 8 s on one H100 GPU.", "Our DFT code, RPA@r²SCAN dielectric matrix at one q-point with its ground state (22 atoms, 2 k-points, 1,254 empty bands, 150 eV screening cutoff): 21 s on 16 vCPUs (AMD EPYC).", "Our DFT code, DD-RSH-CAM single point (22 atoms, 36 k-points): 2.2 min on 16 vCPUs (AMD EPYC).", "Our DFT code, DD-RSH-CAM's screened stand-in single point with band energies (22 atoms, 36 k-points, bands at 1 k-point): 5.0 min on 16 vCPUs (AMD EPYC).", "Our DFT code, r²SCAN single point (22 atoms, 36 k-points): 13 s on 4 vCPUs (Intel Xeon 6975P-C).", "Our DFT code, HSE06 single point with band energies (22 atoms, 36 k-points, bands at 1 k-point): 2.8 min on 16 vCPUs (AMD EPYC).", "Our DFT code, r²SCAN single point with band energies (22 atoms, 72 k-points, bands at 4 k-points): 19 s on 4 vCPUs (AMD EPYC 9R45).", "Our DFT code, r²SCAN DFPT Γ-point phonons, permittivity and Born charges with their ground state (22 atoms, 60 k-points, further k-points of its own for the field's response): 10 s on one H100 GPU.", "pydefect, finite-size charge corrections, 21 runs: 2 to 5 s each on 4 vCPUs (AMD EPYC), summing to 65 s.", "Its runs, timed or not, include those on the perfect crystal, and the semilocal search for the defect's structures."]}}